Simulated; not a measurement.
{"series": "added HCl (1 for each (1×1) cell), on H-ended (110) faces of the class: group IV", "what_changes": "the material, and with it the slab's cell and thickness", "about": "These values are gathered from the members' own records, and the series may have further members that aren't given here. A pair of members is compared in the methods that have both. The methods disagree on it if two put it in opposite orders, each by more than any stated margin, and it's otherwise too close to tell if one is within that margin. Signs are counted likewise. A percentage is null where the mean size is within the margin. Agreement between methods doesn't show that they're right.", "quantities": [{"quantity": "the mean energy of HCl(g) → HCl(surface, split or whole), in eV", "methods_and_checks": ["r²SCAN+rVV10, on the lowest structures that a search on learned potentials and DFT's relaxations found. A mean or a change counts from the starting surface. RPBE, rev-vdW-DF2 and HSE06 are single points on the r²SCAN+rVV10 structures and lattice, and of those only rev-vdW-DF2 has dispersion. The cell keeps the untreated lattice, so a modified layer can be strained. Energies have no zero-point, thermal or spin–orbit terms, and none is a barrier. Against measurements, r²SCAN+rVV10 overbound atoms on metals by a mean 12% of their bonds (28% for halogens), where RPBE erred by 5%, and its shifts of levels were off by 38%. Both missed our marks. No binding energy was checked on a semiconductor."], "members": [{"member": "Ge(110), with one H on each top Ge atom, at 4.4 per nm²", "note": "Back bonds broken in the cell: 3. Added atoms that lie beneath a neighbour, other than H on N, O or a halogen: 0. Atoms other than H, N, O, S and halogens that lie over 1.2 Å from the starting places that they best match: 2 Ge (up to 4.9 Å; 2 lifted by over 1.5 Å, and at most 3.9). Still whole: 3 of the 6 HCl.", "r²SCAN+rVV10": -0.3, "RPBE": 0.0, "rev-vdW-DF2": -0.28, "HSE06": -0.11}, {"member": "Si(110), with one H on each top Si atom, at 4.8 per nm²", "note": "Back bonds broken in the cell: 6. Added atoms that lie beneath a neighbour: 0. Atoms other than H, N, O, S and halogens that lie over 1.2 Å from the starting places that they best match: 4 Si (up to 4.1 Å; 4 lifted by over 1.5 Å, and at most 2.2). Still whole: 0 of the 6 HCl.", "r²SCAN+rVV10": -0.71, "RPBE": -0.31, "rev-vdW-DF2": -0.66, "HSE06": -0.49}], "agreement": {"margin": 0.03, "all methods": {"on_each_member's_sign": {"agree": 1, "disagree": 0, "too_close_to_tell": 1}, "on_each_pair's_order": {"agree": 1, "disagree": 0}}, "RPBE against r²SCAN+rVV10": {"on_each_member's_sign": {"agree": 1, "disagree": 0, "too_close_to_tell": 1}, "on_each_pair's_order": {"agree": 1, "disagree": 0}, "mean_difference": 0.35, "mean_absolute_difference_as_percent_of_the_mean_size": 69.3, "mean_absolute_difference_in_changes_between_members_as_percent_of_their_mean_size": 24.4}, "rev-vdW-DF2 against r²SCAN+rVV10": {"on_each_member's_sign": {"agree": 2, "disagree": 0}, "on_each_pair's_order": {"agree": 1, "disagree": 0}, "mean_difference": 0.035, "mean_absolute_difference_as_percent_of_the_mean_size": 6.9, "mean_absolute_difference_in_changes_between_members_as_percent_of_their_mean_size": 7.3}, "HSE06 against r²SCAN+rVV10": {"on_each_member's_sign": {"agree": 2, "disagree": 0}, "on_each_pair's_order": {"agree": 1, "disagree": 0}, "mean_difference": 0.205, "mean_absolute_difference_as_percent_of_the_mean_size": 40.6, "mean_absolute_difference_in_changes_between_members_as_percent_of_their_mean_size": 7.3}}}, {"quantity": "the rise of the vacuum level over the slab's inside, in eV", "methods_and_checks": ["r²SCAN+rVV10, on the lowest structures that a search on learned potentials and DFT's relaxations found. A mean or a change counts from the starting surface. RPBE, rev-vdW-DF2 and HSE06 are single points on the r²SCAN+rVV10 structures and lattice, and of those only rev-vdW-DF2 has dispersion. The cell keeps the untreated lattice, so a modified layer can be strained. Energies have no zero-point, thermal or spin–orbit terms, and none is a barrier. Against measurements, r²SCAN+rVV10 overbound atoms on metals by a mean 12% of their bonds (28% for halogens), where RPBE erred by 5%, and its shifts of levels were off by 38%. Both missed our marks. No binding energy was checked on a semiconductor. A rebuilt layer's shift of levels depends on the structure that its search ended in, which all the methods share. In 76 such layers a second search moved it by a mean 22% (0.24 eV) in r²SCAN+rVV10, and by up to 2 eV, with a change of sign. It moved 78 plain overlayers' shifts by a mean 4%, and seven of those by 0.05 to 0.5 eV."], "members": [{"member": "Ge(110), with one H on each top Ge atom, at 4.4 per nm²", "r²SCAN+rVV10": 0.86, "RPBE": 0.84, "rev-vdW-DF2": 0.82, "HSE06": 0.89}, {"member": "Si(110), with one H on each top Si atom, at 4.8 per nm²", "r²SCAN+rVV10": 0.81, "RPBE": 0.78, "rev-vdW-DF2": 0.79, "HSE06": 0.87}], "agreement": {"margin": 0.03, "all methods": {"on_each_member's_sign": {"agree": 2, "disagree": 0}, "on_each_pair's_order": {"agree": 0, "disagree": 0, "too_close_to_tell": 1}}, "RPBE against r²SCAN+rVV10": {"on_each_member's_sign": {"agree": 2, "disagree": 0}, "on_each_pair's_order": {"agree": 1, "disagree": 0}, "mean_difference": -0.025, "mean_absolute_difference_as_percent_of_the_mean_size": 3.0, "mean_absolute_difference_in_changes_between_members_as_percent_of_their_mean_size": 20.0}, "rev-vdW-DF2 against r²SCAN+rVV10": {"on_each_member's_sign": {"agree": 2, "disagree": 0}, "on_each_pair's_order": {"agree": 0, "disagree": 0, "too_close_to_tell": 1}, "mean_difference": -0.03, "mean_absolute_difference_as_percent_of_the_mean_size": 3.6, "mean_absolute_difference_in_changes_between_members_as_percent_of_their_mean_size": 40.0}, "HSE06 against r²SCAN+rVV10": {"on_each_member's_sign": {"agree": 2, "disagree": 0}, "on_each_pair's_order": {"agree": 0, "disagree": 0, "too_close_to_tell": 1}, "mean_difference": 0.045, "mean_absolute_difference_as_percent_of_the_mean_size": 5.4, "mean_absolute_difference_in_changes_between_members_as_percent_of_their_mean_size": 60.0}}}]}